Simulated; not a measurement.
{"subject": "SnO₂ with Ge on 2.08% of the Sn sites (5.7×10²⁰ cm⁻³)", "series": ["Dopants on 2.08% of the Sn sites of SnO₂ (5.7×10²⁰ cm⁻³)", "Ge on Sn in SnO₂"], "host": {"name": "SnO₂", "space_group": "P4_2/mnm", "conventional_vectors_ang": {"a": [4.759, 0.0, 0.0], "b": [0.0, 4.759, 0.0], "c": [0.0, 0.0, 3.201]}, "about": "Its lattice was relaxed beforehand in our DFT code, with r²SCAN.", "conduction_edge_at": "Γ", "valence_edge_at": "Γ"}, "cell": {"about": "One neutral dopant in a periodic cell with the undoped lattice, so the dopants form an ordered array, all of them substitutional, with no pairs, clusters or compensating defects. It doesn't show whether so much can be dissolved, or how much of it would be active in a real sample. In particular, one neutral dopant can't form a negative DX centre by taking another's electron.", "formula": "Sn47O96Ge", "nearest_dopants_apart_ang": 13.5, "vectors_ang": [[-9.519, 9.519, 0.0], [-9.519, -9.519, 0.0], [9.519, 0.0, 9.603]]}, "structure": {"method": "r²SCAN in VASP 6.6.1 (our patched build), on a k-mesh of 3×3×3, through Γ, with our own optimiser. PBEsol first relaxed 6 starts with no symmetry in a cell of 72 atoms: the dopant on its site, with its neighbours moved out or in, with a bond broken in either of two ways, and shaken. r²SCAN then relaxed the lowest few there, each with the symmetry that it nearly had, and the best once more with no symmetry and a bond stretched. The lowest, and up to three others that might be lower at this concentration, were then relaxed in this cell. A form with less symmetry is taken only if it's lower by about 0.03 eV. In r²SCAN, a dopant whose valence differs from the replaced atom's began with a moment, and unless one is given lost it, or was lower without it. A hybrid's own relaxation, which wasn't run, might trap a carrier that this leaves free.", "site": "Sn site, beside 6 O", "point_group": "mmm", "keeps_the_site's_symmetry": true, "dopant's_move_ang": 0.0, "bonds_ang": ["O 1.934", "O 1.934", "O 1.934", "O 1.934", "O 1.952", "O 1.952"], "the_replaced_atom's_bonds_ang": ["O 2.058", "O 2.058", "O 2.067", "O 2.067", "O 2.067", "O 2.067"], "atoms_near_the_dopant_ang": ["Ge 0.000 0.000 0.000", "O -0.888 0.888 1.472", "O 0.888 -0.888 1.472", "O -0.888 0.888 -1.472", "O 0.888 -0.888 -1.472", "O 1.380 1.380 0.000", "O -1.380 -1.380 0.000", "Sn 0.000 0.000 3.138", "Sn 0.000 0.000 -3.138", "O -3.329 1.469 0.000", "O -1.469 3.329 0.000", "O 1.469 -3.329 0.000", "O 3.329 -1.469 0.000", "Sn 2.349 2.349 1.585", "Sn -2.349 -2.349 1.585", "Sn -2.349 -2.349 -1.585", "Sn 2.349 2.349 -1.585", "Sn -2.363 2.363 -1.583", "Sn -2.363 2.363 1.583", "Sn 2.363 -2.363 -1.583", "Sn 2.363 -2.363 1.583", "O 1.448 1.448 3.195", "O -1.448 -1.448 3.195", "O -1.448 -1.448 -3.195", "O 1.448 1.448 -3.195"]}, "lattice_strain": {"method": "r²SCAN in VASP 6.6.1 (our patched build): the doped cell's stress, less the undoped cell's and corrected for the plane waves' cutoff and the forces left on its atoms, over the host's stiffness. This is the strain that would free the cell, to first order, averaged over the dopant's orientations. It includes the free carriers' own effect. The bands below are at the undoped lattice, and the gap's further change is the undoped host's under this strain, in r²SCAN.", "known_error": "Against measured lattices, for 17 dopants in Si, Ge, diamond, GaAs, GaSb and two oxides, the median error in the strain over the dopants' density was 0.25 Å³, or 9%, with every sign right, which passed our check. In those oxides, Nb's in SrTiO₃ was 1% too large, and Sn's in In₂O₃ 37% too small. It has no layered host.", "mean_linear_strain_percent": -0.165, "by_axis_percent": {"across c": -0.144, "along c": -0.207}, "linear_strain_over_the_dopants'_density_ang3": -2.87, "gap's_further_change_eV": 0.059}, "bands": {"method": "Each method is a self-consistent run in VASP 6.6.1 (our patched build) on the structure above, with a Gaussian smearing of 0.08 eV and no spin–orbit coupling. Our own script unfolds its orbitals by projecting them on the host's Bloch states. A doped cell's band edge is where most of the weight of the host's edge state has gone, so the dopant's own states may lie in the gap beyond it. Where the dopant splits degenerate states, an edge or valley is the mean of those that fold onto one k-point of the cell. Changes are from the same cell with no dopant, and an edge's own shift is against the mean potential at the cores of the host's atoms beyond the dopant's neighbours. A share on an atom is that of the weight within all the atoms' spheres. Carriers count as free where over half of their orbital (or 35%, if that gives a whole number of them) lies on the host's few states nearest the edge, or nearly all on its nearest dozen, and the edge itself holds some. Two filled orbitals that share one such state evenly count as one. The plane waves reach 430 eV, with the PAW files Ge_d_GW, O_GW and Sn_d. The array folds host states near the conduction edge onto each other, and the dopant's self-consistent potential mixes them. The scattering potential is the root-mean-square matrix element between those that first become nearly level, about 1.07 eV from the edge and 0.57 Å⁻¹ apart, times the cell's volume. Where a second band is nearly level at the same wavevector, the mean includes the element with it too, which may be zero by symmetry. In the Born approximation the rate of scattering between them goes as its square. It isn't a mobility, and says nothing of scattering between other states. It's left out where the dopant mixes them strongly with further levels.", "known_error": "For 11 isovalent dopants in tetrahedral hosts and In₂O₃, HSE06's change of gap, with the lattice free, always had the measured sign, and a median error of 0.02 eV, or 18% (15 to 34% in the meta-GGAs). It missed our check on the differences between one host's dopants. In our tests on F in ZnO and Al in Si, a cutoff of 620 eV with finer grids moved the meta-GGAs' change of gap, Fermi level and mass by at most 1%. For Al in 54 atoms of Si, a finer k-mesh moved HSE06's by 3%, 1% and under 1%. The array's shape matters. For 147 dopants in two shapes of cell, scaled to one concentration, r²SCAN's change of gap differed by a median of 0.012 eV (28% of it), and for one in ten by over 0.04 eV, or more than its own size.", "r²SCAN, a meta-GGA": {"k_mesh": "3×3×3, through Γ", "spin": "It was run without spin.", "outcome": "It gives no free carriers.", "undoped_gap_eV": 1.787, "gap_change_eV": -0.07, "conduction_edge": {"shift_eV": -0.041, "weight_kept_percent": 100, "on_the_dopant_percent": 1.5}, "valence_edge": {"shift_eV": 0.029, "weight_kept_percent": 98, "on_the_dopant_percent": 0.0}, "gap_between_the_cell's_filled_and_empty_bands_at_the_k_points_run_eV": 1.717, "conduction_band_at_the_level_that_one_electron_for_each_dopant_would_reach": {"slope_over_the_undoped_band's": 1.0, "with_only_the_seven_nearest_put_down_to_the_array": 1.0, "with_the_array's_own_slowing": 1.0, "weight_kept_percent": 99, "on_the_dopant_percent": 1.4, "mostly_in_its_shell": "s", "on_the_replaced_atom_when_undoped_percent": 1.1}, "scattering_potential_for_electrons_eV_ang3": 6.0}, "TASK, a meta-GGA made for band gaps": {"k_mesh": "3×3×3, through Γ", "spin": "It was run without spin.", "outcome": "It gives no free carriers.", "undoped_gap_eV": 2.654, "gap_change_eV": -0.074, "conduction_edge": {"shift_eV": -0.04, "weight_kept_percent": 100, "on_the_dopant_percent": 1.6}, "valence_edge": {"shift_eV": 0.034, "weight_kept_percent": 97, "on_the_dopant_percent": 0.0}, "gap_between_the_cell's_filled_and_empty_bands_at_the_k_points_run_eV": 2.58, "conduction_band_at_the_level_that_one_electron_for_each_dopant_would_reach": {"slope_over_the_undoped_band's": 1.0, "with_only_the_seven_nearest_put_down_to_the_array": 1.0, "with_the_array's_own_slowing": 1.0, "weight_kept_percent": 99, "on_the_dopant_percent": 1.4, "mostly_in_its_shell": "s", "on_the_replaced_atom_when_undoped_percent": 1.2}, "scattering_potential_for_electrons_eV_ang3": 4.0}, "LAK, a meta-GGA made for gaps and bonding": {"k_mesh": "3×3×3, through Γ", "spin": "It was run without spin.", "outcome": "It gives no free carriers.", "undoped_gap_eV": 2.185, "gap_change_eV": -0.074, "conduction_edge": {"shift_eV": -0.043, "weight_kept_percent": 100, "on_the_dopant_percent": 1.5}, "valence_edge": {"shift_eV": 0.03, "weight_kept_percent": 98, "on_the_dopant_percent": 0.0}, "gap_between_the_cell's_filled_and_empty_bands_at_the_k_points_run_eV": 2.112, "conduction_band_at_the_level_that_one_electron_for_each_dopant_would_reach": {"slope_over_the_undoped_band's": 1.0, "with_only_the_seven_nearest_put_down_to_the_array": 1.0, "with_the_array's_own_slowing": 1.0, "weight_kept_percent": 99, "on_the_dopant_percent": 1.4, "mostly_in_its_shell": "s", "on_the_replaced_atom_when_undoped_percent": 1.2}, "scattering_potential_for_electrons_eV_ang3": 8.0}, "no_result": {"HSE06": "It wasn't run in this cell."}, "agreement": "The methods agree on the number of free carriers. At the undoped lattice the gap narrows in r²SCAN, TASK and LAK."}, "run_times": ["PBEsol relaxation of a doped cell in VASP, 6 runs (72 atoms): 333 to 668 s each on 8 vCPUs (AMD EPYC, Intel Xeon).", "r²SCAN relaxation of a doped cell in VASP, 5 runs (72 to 144 atoms): 995 to 7,167 s each on 32 vCPUs (AMD EPYC, Intel Xeon).", "r²SCAN bands of the doped cell in VASP (144 atoms): 3,303 s on 32 vCPUs (AMD EPYC).", "r²SCAN bands of the undoped cell in VASP (144 atoms): 1,412 s on 32 vCPUs (AMD EPYC).", "TASK bands of the doped cell in VASP (144 atoms): 2,406 s on 32 vCPUs (AMD EPYC).", "TASK bands of the undoped cell in VASP (144 atoms): 2,735 s on 32 vCPUs (Intel Xeon).", "LAK bands of the doped cell in VASP (144 atoms): 1,953 s on 32 vCPUs (AMD EPYC).", "LAK bands of the undoped cell in VASP (144 atoms): 1,776 s on 32 vCPUs (Intel Xeon).", "r²SCAN stress of the doped cell in VASP (144 atoms): 3,365 s on 32 vCPUs (AMD EPYC).", "r²SCAN stress of the undoped cell in VASP (144 atoms): 2,495 s on 32 vCPUs (Intel Xeon)."]}